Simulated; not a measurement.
{"property": "formation energy and charge levels of a defect in a 2D semiconductor or insulator", "host": "monolayer ZrNCl (β)", "formula": "ZrNCl", "defect": "an interstitial of Cl inside the layer", "symbol": "Cl_i", "series": ["Interstitials in monolayer ZrNCl, with what is put in changing", "Monolayers with Cl as an interstitial, with the host changing"], "method": "Plane-wave PAW DFT in our DFT code, on a free-standing monolayer that repeats only in its plane, with no symmetry and no vibrations. r²SCAN+rVV10 made 111 rough relaxations in a cell of 72 sites at one k-point, from different sites, remade bonds, random moves and net spins, and from the lowest neutral shapes among 120 relaxations in the learned potential PET-MAD and in another. r²SCAN+rVV10 relaxed the lowest few at each charge in the main cell of 162 sites at Γ, and HSE06, which has no dispersion here, relaxed the lowest few of those, and each charge's shape at the next. r²SCAN+rVV10 also tried HSE06's lowest. rev-vdW-DF2 relaxed only r²SCAN+rVV10's lowest, or failing that HSE06's. Each of these three functionals has its own lattice, which is held. Forces were brought under 0.025 eV/Å. The charges from −2 to +2 were tried. The screened hybrid is a single point on HSE06's structure. It is r²SCAN with a share of exact exchange that follows the sheet's calculated screening, from 16% at short range to 100% at long range. Spin–orbit coupling is only in the values that name it, which are single points with any moment along the normal. Each listed charge's lowest state in the main cell was tested by our DFT code's search for lower electronic states. A charged cell is corrected to a lone defect by our own form of the dielectric-slab correction (after Komsa and others, Phys. Rev. X 4, 031044), with r²SCAN+rVV10's static polarisabilities and the far atoms' potentials.", "lab_check_and_known_error": "This kind missed its lab check for levels, sites and ionisation energies, and passed it for the type of doping. The levels were measured by tunnelling in Mo and W dichalcogenides on substrates, while these sheets are free, and are themselves uncertain by 0.1 to 0.35 eV. With spin–orbit shifts added, HSE06's one-electron levels missed 21 measured depths by 0.30 eV on average (14% of the gap, against a mark of 10%), mostly by being shallower, and ordered 87% of clearly different pairs rightly. Its charge transition levels missed 12 by 0.29 eV (15%), the screened hybrid's by 0.27 (14%), and both ordered only 55% rightly. HSE06 had the measured type of doping in 24 of 26 cases, and the site, shape or spin in 10 of 14, some of them measured on thicker crystals, and two hosts' ionisation energies missed by 3% on average. Before doubtful measurements were set aside those were 25 of 29, 10 of 15 and, for three hosts, 6%. No formation energy was checked against a measurement. In r²SCAN+rVV10, and mostly in Mo and W dichalcogenides, a cell about twice as large moved formation energies and levels by 0.02 eV on average (under 1% of the mean energy or gap), though a shallow carrier's can move by 0.2. In that functional VASP repeated 49 formation energies to 0.02 eV on average (0.7% of their mean size), and 99 levels to under 0.01 eV (0.3% of the gap). In 59 cases from across this kind, a search with three times the starts found an HSE06 state that was over 0.1 eV lower (4% of a typical gap) at 10 of 195 charges, by up to 0.85 eV, though at none in a Mo or W dichalcogenide.", "definitions": "A defect counts as named while its guests stay near their sites and no other atom leaves its own by most of a bond. Other defects of the same atoms, such as swaps, weren't searched in full. Charge transition levels are thermodynamic, between the lowest shapes and spins found at each charge, and include the weakly screened energy of charging a sheet in vacuum. Of the band gaps, only the screened hybrid's and G₀W₀'s have that energy too, so a level just beyond another method's edge (a negative depth) can be inside a free sheet's gap. The screened hybrid's depths can be a few tenths of an eV too large, as its gap is mostly wider than G₀W₀'s and lacks spin–orbit coupling. A substrate or a dielectric would narrow the gap, and make donors and acceptors shallower. A carrier spreads over the cell if its mean weight on the outer half of the atoms is over 60% of that on all. A charge that is only such a carrier isn't counted, and a method that doesn't hold a charge has no value for its levels. A defect that is positive at mid-gap acts as a donor, and one that is negative as an acceptor, while a neutral one may still be a deep trap. There two charges are given where a level lies within 0.1 eV, and a neutral defect's spread carrier counts as given up. The screening length is 2π times the in-plane polarisability. One-electron levels are Kohn–Sham eigenvalues above that method's valence band, aligned by the far atoms with no charge correction. They're among the ten bands on either side of the last filled one, less those that spread over the cell. Without spin or spin–orbit coupling each holds two electrons. HSE06's solid reservoirs have r²SCAN+rVV10's cells, which are scaled to its own minimum unless they hold layers, chains or molecules. In a limit that is rich in one of the host's elements, the monolayer sets the other's, and no further compound is considered. A method in which the monolayer is unstable against its elements has no such limits. Heights count from the bent sheet, and nearest atoms are in Å from the defect's middle, with z along the normal. Moments are Hirshfeld's. A small v is a vacancy.", "notes": ["In HSE06 and r²SCAN+rVV10 neutral Cl_i is metastable, since the same atoms are lower as another defect, which is described at the end. No barrier between them was calculated, and no other neutral value is of that form.", "At the charge -2, r²SCAN+rVV10 didn't hold a further electron at the defect.", "The charge +3 wasn't tried, and may be stable too.", "This interstitial is highly metastable, and pushes one of the host's atoms off its site at only some charges. Each form is the lowest that stayed inside the sheet, so its levels and its stable and mid-gap charges may join different centres, and depend on which forms count.", "In HSE06 the charge +2 is stable over less than 0.15 eV, which is within the method's error."], "host_values": {"lattice_constants_Å": {"HSE06": [3.604], "r²SCAN+rVV10": [3.604], "rev-vdW-DF2": [3.609]}, "bonds_in_HSE06_Å": {"Zr–N": [2.13, 2.15], "Zr–Cl": [2.75]}, "band_gap_eV": {"HSE06": 2.89, "screened hybrid": 3.88, "r²SCAN+rVV10": 2.19, "rev-vdW-DF2": 1.91, "r²SCAN+rVV10 with spin–orbit coupling": 2.19, "G₀W₀ from r²SCAN, on HSE06's structure": 3.54}, "valence_band_from_the_vacuum_eV": {"HSE06": -7.43, "screened hybrid": -7.97, "r²SCAN+rVV10": -6.95, "rev-vdW-DF2": -6.88, "r²SCAN+rVV10 with spin–orbit coupling": -6.95}, "static_screening_length_in_r²SCAN+rVV10_Å": 63.2, "carriers_trapped_by_the_perfect_sheet": {"about": "In the same cells and methods, the sheet with no defect was searched for a pair of holes or of electrons that traps itself, from joined atoms and broken bonds, and in HSE06 for a single carrier, from a few distortions. A positive depth means that they are lower trapped than in the band, and a negative one that the state is metastable. No barrier to trapping was calculated, and none of this was checked against a measurement.", "states": [{"carriers": "two holes", "structure_in_HSE06": "Of the host's atoms, these have drawn together: N–N from 2.69 to 1.55 Å.", "transition": "(+2/0)", "above_the_valence_band_eV": {"HSE06": -0.13, "screened hybrid": 0.3, "r²SCAN+rVV10": -0.67}}]}, "formation_energy_eV_per_formula_unit": {"HSE06": -5.98, "r²SCAN+rVV10": -6.49, "rev-vdW-DF2": -5.94}}, "formation_energy_when_neutral_eV": {"caution": "Some of these results are doubtful; see the notes after them.", "from Cl₂ gas": {"HSE06": 4.77, "r²SCAN+rVV10": 4.5, "rev-vdW-DF2": 4.22}, "notes_on_the_results": {"caution": ["At the charge 0 the same atoms were 3.5 eV lower as another defect, in HSE06, which isn't counted."]}}, "energy_released_as_the_free_neutral_atom_joins_the_sheet_eV": {"HSE06": -3.47, "r²SCAN+rVV10": -3.19, "rev-vdW-DF2": -2.8}, "charge_with_the_Fermi_level_at_mid_gap": {"HSE06": "+1", "screened hybrid": "+1", "r²SCAN+rVV10": "+1", "rev-vdW-DF2": "+1 or 0"}, "charges_stable_within_the_gap": {"HSE06": [2, 1, 0, -1], "screened hybrid": [2, 1, 0, -1]}, "charge_transition_levels": [{"transition": "(+2/+1)", "caution": "Some of these results are doubtful; see the notes after them.", "from_the_vacuum_eV": {"HSE06": -7.3, "screened hybrid": -7.33, "r²SCAN+rVV10": -7.27, "rev-vdW-DF2": -7.37, "r²SCAN+rVV10 with spin–orbit coupling": -7.27}, "above_the_valence_band_eV": {"HSE06": 0.12, "screened hybrid": 0.63, "r²SCAN+rVV10": -0.33, "rev-vdW-DF2": -0.49, "r²SCAN+rVV10 with spin–orbit coupling": -0.33}, "below_the_conduction_band_eV": {"HSE06": 2.77, "screened hybrid": 3.25, "r²SCAN+rVV10": 2.52, "rev-vdW-DF2": 2.4, "r²SCAN+rVV10 with spin–orbit coupling": 2.52}, "notes_on_the_results": {"caution": ["At the charge +2 the same atoms were 1.7 eV lower as another defect, in r²SCAN+rVV10's rough search, though against the neutral state the counted one then gained most of that in the main cell. At the charge +1 the same atoms were 0.7 eV lower as another defect, in HSE06, which isn't counted."]}}, {"transition": "(+1/0)", "caution": "Some of these results are doubtful; see the notes after them.", "from_the_vacuum_eV": {"HSE06": -5.71, "screened hybrid": -5.68, "r²SCAN+rVV10": -5.68, "rev-vdW-DF2": -5.88, "r²SCAN+rVV10 with spin–orbit coupling": -5.68}, "above_the_valence_band_eV": {"HSE06": 1.72, "screened hybrid": 2.29, "r²SCAN+rVV10": 1.27, "rev-vdW-DF2": 1.0, "r²SCAN+rVV10 with spin–orbit coupling": 1.27}, "below_the_conduction_band_eV": {"HSE06": 1.17, "screened hybrid": 1.6, "r²SCAN+rVV10": 0.92, "rev-vdW-DF2": 0.92, "r²SCAN+rVV10 with spin–orbit coupling": 0.92}, "notes_on_the_results": {"caution": ["At the charge +1 the same atoms were 0.7 eV lower as another defect, in HSE06, which isn't counted. At the charge 0 the same atoms were 3.5 eV lower as another defect, in HSE06, which isn't counted."]}}, {"transition": "(0/-1)", "caution": "Some of these results are doubtful; see the notes after them.", "from_the_vacuum_eV": {"HSE06": -4.79, "screened hybrid": -4.97, "r²SCAN+rVV10": -4.93, "rev-vdW-DF2": -4.96, "r²SCAN+rVV10 with spin–orbit coupling": -4.93}, "above_the_valence_band_eV": {"HSE06": 2.63, "screened hybrid": 2.99, "r²SCAN+rVV10": 2.01, "rev-vdW-DF2": 1.92, "r²SCAN+rVV10 with spin–orbit coupling": 2.01}, "below_the_conduction_band_eV": {"HSE06": 0.26, "screened hybrid": 0.89, "r²SCAN+rVV10": 0.18, "rev-vdW-DF2": 0.0, "r²SCAN+rVV10 with spin–orbit coupling": 0.18}, "notes_on_the_results": {"caution": ["At the charge 0 the same atoms were 3.5 eV lower as another defect, in HSE06, which isn't counted."]}}], "agreement_of_the_methods": "HSE06, r²SCAN+rVV10 and rev-vdW-DF2 agree on the sign of the formation energy from the elements, and span 0.55 eV, or 12% of the largest. HSE06, screened hybrid, r²SCAN+rVV10 and rev-vdW-DF2 agree on its charge at mid-gap, though a level lies close to there. From the vacuum, the 4 functionals' (+2/+1) levels span 0.10 eV, or 3% of HSE06's gap. From the vacuum, the 4 functionals' (+1/0) levels span 0.20 eV, or 7% of HSE06's gap. From the vacuum, the 4 functionals' (0/-1) levels span 0.18 eV, or 6% of HSE06's gap.", "states": [{"charge": 2, "method": "HSE06", "net_spin_μB": 1, "structure": "One N lies 0.68 Å from the sheet's middle plane, with 1 N at 1.31 Å and 3 Zr at 2.16 (×2) and 2.54 Å. One Cl lies 0.07 Å outwards and 0.36 Å sideways from a site of N, with 4 Zr at 2.50, 2.54, 2.57 and 2.74 Å. From it, that site's other neighbours are 3 N at 2.72, 2.86 and 2.95 Å and 1 Cl at 3.10 Å. Of the host's atoms, these have drawn apart: N–Zr from 2.15 to 3.31 Å.", "largest_moments_μB": ["N 0.37", "N 0.23", "Zr 0.08", "N 0.06"], "Bader_charges_e": ["N -0.76", "Cl -0.72"], "one_electron_levels_in_the_gap_eV": {"HSE06": ["0.09: up, filled, 72% on N, 14% on Cl, 14% on Zr", "0.20: up, filled, 72% on N, 15% on Cl, 13% on Zr", "0.23: down, filled, 71% on N, 16% on Zr, 12% on Cl", "2.00: down, empty, 59% on N, 28% on Zr, 13% on Cl"], "r²SCAN+rVV10 with spin–orbit coupling": ["0.05: filled", "0.14: filled", "0.19: filled", "1.06: empty"]}, "charge_correction_eV": 3.5, "nearest_atoms": ["N 0.97 0.21 -0.69", "Cl -0.97 -0.21 0.92", "N 1.11 -1.08 -0.84", "Zr -0.88 0.12 -1.79", "Zr 3.02 0.08 -1.36", "Zr -0.73 2.30 1.27", "Zr 1.39 -1.07 1.46", "Zr -2.95 -1.23 2.06", "N 3.03 -0.01 0.87", "N -0.81 2.13 -0.87", "N -2.51 -0.94 -1.21", "Cl 1.12 1.14 -3.30", "N 2.96 2.15 -0.87", "Cl 1.06 1.04 3.02", "Zr 1.09 3.13 -1.34", "Cl -0.68 -2.11 3.30", "Cl -2.52 1.14 3.24", "N -2.61 -2.93 0.98", "N -4.27 -0.12 0.99", "N 1.08 3.15 0.81", "Zr 2.94 2.12 1.25", "Zr 1.10 -3.13 -1.30", "N 1.13 -3.06 0.90", "N -2.54 3.20 0.88", "Cl -0.61 -2.10 -3.24", "Cl 2.90 -2.02 -3.08", "Zr -0.73 -4.07 1.35", "Zr -2.55 -3.00 -1.30", "N 4.78 -1.01 -0.85", "Zr -4.33 -0.01 -1.31"], "next_states_found": [{"higher_by_eV": {"HSE06": 0.07}, "net_spin_μB": 1, "structure": "One N lies 0.42 Å from the sheet's middle plane, with 1 N at 1.41 Å and 3 Zr at 2.10, 2.18 and 2.23 Å. One Cl lies 0.48 Å sideways from a site of N, with 4 Zr at 2.47, 2.57, 2.61 and 2.65 Å. From it, that site's other neighbours are 3 N at 2.56, 2.92 and 3.00 Å and 1 Cl at 3.09 Å. Of the host's atoms, these have drawn apart: N–Zr from 2.15 to 3.36 Å."}, {"higher_by_eV": {"HSE06": 1.77}, "net_spin_μB": 1, "structure": "One Cl lies 0.67 Å from the sheet's middle plane, with 1 N at 1.69 Å and 4 Zr at 2.49, 2.54 and 2.87 (×2) Å. Of the host's atoms, these have drawn together: Cl–Zr from 2.75 to 2.39 Å. Of the host's atoms, these have drawn apart: N–N from 2.69 to 3.96 Å, N–Zr from 2.13 to 3.40 Å, N–Zr from 2.15 to 3.44 Å and N–Zr from 2.15 to 3.46 Å."}]}, {"charge": 1, "method": "HSE06", "net_spin_μB": 0, "structure": "One N lies 0.42 Å from the sheet's middle plane, with 1 N at 1.40 Å and 4 Zr at 2.14, 2.17, 2.22 and 2.95 Å. One Cl lies 0.12 Å outwards and 0.44 Å sideways from a site of N, with 4 Zr at 2.46, 2.54, 2.56 and 2.70 Å. From it, that site's other neighbours are 3 N at 2.69, 2.95 and 3.02 Å and 1 Cl at 3.07 Å. Of the host's atoms, these have drawn apart: N–Zr from 2.15 to 3.36 Å.", "Bader_charges_e": ["N -0.98", "Cl -0.72"], "one_electron_levels_in_the_gap_eV": {"HSE06": ["0.11: filled, 70% on N, 16% on Zr, 14% on Cl", "0.18: filled, 71% on N, 15% on Cl, 14% on Zr"], "r²SCAN+rVV10 with spin–orbit coupling": ["0.10 (×2): filled", "0.17 (×2): filled"]}, "charge_correction_eV": 0.89, "nearest_atoms": ["N 1.03 0.27 -0.43", "Cl -1.03 -0.27 0.99", "N 1.13 -1.07 -0.84", "Zr -0.70 0.04 -1.67", "Zr 2.99 0.04 -1.35", "Zr 1.39 -1.03 1.34", "Zr -0.65 2.23 1.26", "Zr -2.94 -1.32 2.13", "N 3.14 -0.04 0.87", "N -0.75 2.10 -0.86", "N -2.43 -1.00 -1.17", "N 3.01 2.13 -0.89", "Zr 1.14 3.07 -1.33", "Cl 1.17 1.04 -3.27", "Cl 1.10 1.01 3.01", "Cl -0.70 -2.18 3.35", "Cl -2.53 1.08 3.30", "N 1.14 3.12 0.81", "Zr 2.99 2.07 1.24", "N -2.60 -2.99 1.02", "N -4.23 -0.19 1.02", "Zr 1.12 -3.13 -1.24", "N 1.15 -3.12 0.92", "N -2.49 3.13 0.90", "Zr -0.69 -4.11 1.37", "Zr -2.50 -3.04 -1.29", "Zr -4.24 -0.08 -1.29", "Zr -4.27 2.02 1.35", "Cl -0.58 -2.16 -3.20", "Cl 2.96 -2.08 -3.07"]}, {"charge": 0, "method": "HSE06", "net_spin_μB": 1, "structure": "One Cl lies 2.85 Å from the sheet's middle plane, in line with a site of N along the normal, with 3 Zr at 2.58 (×2) and 2.61 Å. Of the host's atoms, these have drawn together: N–N from 2.69 to 1.48 Å. Of the host's atoms, these have drawn apart: Cl–Zr from 2.75 to 3.40 Å (×2), Cl–Zr from 2.75 to 3.59 Å (×2), N–Zr from 2.15 to 2.66 Å and N–Zr from 2.13 to 2.78 Å (×2).", "largest_moments_μB": ["Zr 0.22", "Zr 0.22", "Zr 0.08", "Zr 0.06"], "Bader_charges_e": ["Cl -0.70"], "one_electron_levels_in_the_gap_eV": {"HSE06": ["0.14: up, filled, 76% on N, 17% on Zr, 7% on Cl", "1.99: up, filled, 58% on Zr, 33% on N, 10% on Cl", "0.15: down, filled, 76% on N, 17% on Zr, 7% on Cl"], "r²SCAN+rVV10 with spin–orbit coupling": ["0.07 (×2): filled", "1.69: filled"]}, "nearest_atoms": ["Cl 0.00 0.00 -2.90", "Zr 0.11 -1.99 -1.26", "Zr -1.67 1.09 -1.26", "Zr 2.10 1.21 -1.93", "N 0.92 0.53 -0.40", "Cl -2.36 -1.37 -3.50", "Cl 0.54 2.76 -3.54", "Cl 2.66 -0.92 -3.54", "Cl 0.16 -4.00 -3.10", "Cl -3.39 2.14 -3.10", "N -1.64 -3.05 -0.86", "N -3.46 0.11 -0.86", "N -1.58 3.18 -0.92", "N 1.97 -2.95 -0.92", "N 1.77 1.02 0.71", "N 0.15 -1.97 0.85", "N -1.63 1.11 0.85", "N 2.06 3.18 -0.99", "N 3.78 0.19 -0.99"], "next_states_found": [{"higher_by_eV": {"HSE06": 0.83}, "net_spin_μB": 1, "structure": "One N lies 0.42 Å from the sheet's middle plane, with 1 N at 1.40 Å and 4 Zr at 2.14, 2.18, 2.22 and 2.95 Å. One Cl lies 0.13 Å outwards and 0.44 Å sideways from a site of N, with 4 Zr at 2.46, 2.54, 2.56 and 2.70 Å. From it, that site's other neighbours are 3 N at 2.69, 2.95 and 3.02 Å and 1 Cl at 3.07 Å. Of the host's atoms, these have drawn apart: N–Zr from 2.15 to 3.34 Å."}, {"higher_by_eV": {"HSE06": 2.25}, "net_spin_μB": 1, "structure": "One Cl lies in the sheet's middle plane, in line with a site of Cl along the normal, with 6 Zr at 2.51 Å."}]}, {"charge": -1, "method": "HSE06", "net_spin_μB": 0, "structure": "One Cl lies in the sheet's middle plane, in line with a site of Cl along the normal, with 6 Zr at 2.50 Å.", "Bader_charges_e": ["Cl -0.65"], "one_electron_levels_in_the_gap_eV": {"HSE06": [], "r²SCAN+rVV10 with spin–orbit coupling": []}, "charge_correction_eV": 0.87, "nearest_atoms": ["Cl 0.00 0.00 0.00", "N -1.97 -1.14 0.90", "N 0.00 2.28 0.90", "N 1.98 -1.14 0.90", "N -1.97 1.14 -0.90", "N 1.97 1.14 -0.90", "N 0.00 -2.28 -0.90", "Zr -1.86 1.08 1.28", "Zr 0.00 -2.15 1.28", "Zr 1.86 1.08 1.28", "Zr -1.86 -1.08 -1.28", "Zr 1.86 -1.08 -1.28", "Zr 0.00 2.15 -1.28", "Cl 0.00 0.00 3.09", "Cl 0.00 0.00 -3.09"], "next_states_found": [{"higher_by_eV": {"HSE06": 0.25}, "net_spin_μB": 0, "structure": "One Cl lies 2.85 Å from the sheet's middle plane, in line with a site of N along the normal, with 3 Zr at 2.58 Å. Of the host's atoms, these have drawn together: N–N from 2.69 to 1.48 Å. Of the host's atoms, these have drawn apart: Cl–Zr from 2.75 to 3.41 Å (×2), Cl–Zr from 2.75 to 3.65 Å (×2), N–Zr from 2.15 to 2.68 Å and N–Zr from 2.13 to 2.75 Å (×2)."}]}], "lowest_neutral_shapes_of_the_search": [{"method": "r²SCAN+rVV10, roughly, in the small cell", "above_the_lowest_eV": 0.0, "net_spin_μB": 1, "structure": "One Cl lies 2.88 Å from the sheet's middle plane, in line with a site of N along the normal, with 3 Zr at 2.58 (×2) and 2.61 Å. Of the host's atoms, these have drawn together: N–N from 2.70 to 1.50 Å. Of the host's atoms, these have drawn apart: Cl–Zr from 2.75 to 3.45 Å, Cl–Zr from 2.75 to 3.49 Å, Cl–Zr from 2.75 to 3.53 Å (×2), N–Zr from 2.17 to 2.68 Å and N–Zr from 2.13 to 2.71 Å, among others."}, {"method": "r²SCAN+rVV10, roughly, in the small cell", "above_the_lowest_eV": 0.67, "net_spin_μB": 1, "structure": "One N lies 0.42 Å from the sheet's middle plane, with 1 N at 1.41 Å and 4 Zr at 2.15, 2.18, 2.24 and 2.95 Å. One Cl lies 0.09 Å outwards and 0.48 Å sideways from a site of N, with 4 Zr at 2.45, 2.53, 2.56 and 2.70 Å. From it, that site's other neighbours are 3 N at 2.66, 2.95 and 3.02 Å and 1 Cl at 3.08 Å. Of the host's atoms, these have drawn together: Zr–Zr from 3.60 to 3.22 Å and Zr–Zr from 3.60 to 3.23 Å. Of the host's atoms, these have drawn apart: N–Zr from 2.17 to 3.36 Å."}, {"method": "r²SCAN+rVV10, roughly, in the small cell", "above_the_lowest_eV": 1.49, "net_spin_μB": 1, "structure": "One Cl lies 0.13 Å from the sheet's middle plane, in line with a site of Cl along the normal, with 6 Zr at 2.47 (×2), 2.51, 2.55 and 2.63 (×2) Å."}], "the_same_neutral_atoms_as_another_defect": {"lower_by_eV": {"HSE06": 3.55, "r²SCAN+rVV10": 3.47}, "method": "HSE06", "net_spin_μB": 1, "structure": "One Cl lies 2.82 Å beyond the sheet's outer plane of atoms, in line with a site of Cl along the normal, with 1 Cl at 2.81 Å. No covalent bond's length joins the Cl to the sheet."}, "run_times": ["r²SCAN+rVV10 single point in our DFT code (72 atoms): 18 s on 4 vCPUs (AMD EPYC).", "r²SCAN+rVV10 rough relaxations of the search, up to eight in turn, in our DFT code, 19 runs (73 atoms): 119 to 9,139 s each on 4 vCPUs (AMD EPYC, AMD EPYC 9755, Intel Xeon).", "relaxations with a learned potential, and not DFT (73 atoms): 16 s on one shared H100.", "relaxations with the learned potential PET-MAD, and not DFT (73 atoms): 323 s on 16 vCPUs (Intel Xeon).", "r²SCAN+rVV10 single point in our DFT code, 6 runs (162 to 163 atoms): 46 to 181 s each on 16 vCPUs (AMD EPYC, AMD EPYC 9755, Intel Xeon 6975P-C).", "r²SCAN+rVV10 relaxation in our DFT code, 13 runs (163 atoms): 83 to 446 s each on 16 vCPUs (AMD EPYC, AMD EPYC 9755, Intel Xeon, Intel Xeon 6975P-C, Intel Xeon Platinum 8488C).", "HSE06 single point in our DFT code (162 atoms): 19 s on one H200.", "HSE06 relaxation in our DFT code, 12 runs (163 atoms): 15 to 62 s each on one H100.", "r²SCAN+rVV10 search for a lower electronic state in our DFT code, 5 runs (163 atoms): 330 to 384 s each on 16 vCPUs (Intel Xeon, Intel Xeon 6975P-C).", "HSE06 search for a lower electronic state in our DFT code, 6 runs (163 atoms): 42 to 56 s each on one H100.", "screened hybrid single point in our DFT code (162 atoms): 34 s on one H200.", "screened hybrid single point with a search for a lower electronic state in our DFT code, 4 runs (163 atoms): 51 to 125 s each on one H100.", "rev-vdW-DF2 single point in our DFT code (162 atoms): 36 s on 16 vCPUs (AMD EPYC).", "rev-vdW-DF2 relaxation with a search for a lower electronic state in our DFT code, 4 runs (163 atoms): 103 to 600 s each on 16 vCPUs (Intel Xeon 6975P-C, Intel Xeon Platinum 8488C).", "r²SCAN+rVV10 spin–orbit single point in our DFT code (162 atoms): 17 s on one H200.", "r²SCAN+rVV10 spin–orbit single point with a search for a lower electronic state in our DFT code, 4 runs (163 atoms): 23 to 48 s each on one H100."]}